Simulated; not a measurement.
{"formula": "TiCuAu4", "space_group": "Pmmm", "property": "electric field gradients and quadrupole couplings", "method": {"name": "r²SCAN", "program": "dft", "known_error": "These runs use the DFT code's usual PAW data, as the ground state did."}, "notes": ["The gradients are for atoms at rest. Vzz is the tensor's principal value of largest size. A coupling is the size of eQVzz/h, for the isotope's tabulated quadrupole moment Q (Stone, IAEA, INDC(NDS)-0833, 2021). A site's number counts its element's sites in the structure's order.", "Spin–orbit coupling is left out, which can move the gradients at and beside Au. In our tests it moved some heavy elements' by next to nothing, and Bi's in Bi₂Se₃ by over half.", "The gradients are those of the magnetic state, whose order, uneven filling of the orbitals or slight distortion can give a site a gradient or an asymmetry that the structure's symmetry forbids. Where it makes a site's atoms differ, the largest is given. An NQR line leaves out the hyperfine field of that order, which would split it.", "The remaining notes are on the crystal's structure and ground state.", "r²SCAN can give a metal moments that are too large, or that the real one lacks, and can choose the wrong order."], "caution": "Some of these results are doubtful; see the notes after them.", "values": {"sites": {"Ti": {"Vzz_1e21_V_per_m2": -1.88, "asymmetry": 0.3, "isotope": "49Ti", "quadrupole_coupling_size_MHz": 11.2, "highest_NQR_line_MHz": 2.39}, "Cu": {"Vzz_1e21_V_per_m2": 0.79, "asymmetry": 0.03, "isotope": "63Cu", "quadrupole_coupling_size_MHz": 4.22, "highest_NQR_line_MHz": 2.11}, "Au1": {"Vzz_1e21_V_per_m2": -7.6, "asymmetry": 0.71, "Vzz_axis": "along c (along its bonds to Au and Ti)", "isotope": "197Au", "quadrupole_coupling_size_MHz": 101, "highest_NQR_line_MHz": 54.3}, "Au2": {"Vzz_1e21_V_per_m2": -6.98, "asymmetry": 0.07, "Vzz_axis": "along c (along its bonds to Au and Cu)", "isotope": "197Au", "quadrupole_coupling_size_MHz": 92.3, "highest_NQR_line_MHz": 46.2}}}, "structure": {"cell": {"a": 3.067, "b": 3.608, "c": 8.873}, "sites": [["Ti", "1a", 0, 0, 0], ["Cu", "1h", 0.5, 0.5, 0.5], ["Au", "2q", 0, 0, 0.3443], ["Au", "2t", 0.5, 0.5, 0.1648]], "relaxed_in": "r²SCAN", "starting_structure": "a calculated one from the Open Quantum Materials Database"}, "ground_state": {"method": "r²SCAN", "program": "dft", "energy_above_hull_meV_per_atom": 57, "magnetic_order": "antiferromagnetic", "kind_of_order_is_decided_in_this_method": false}, "notes_on_the_results": {"notes": ["By Löwdin's projections in the DFT code, Au1's d orbitals hold 9.76 electrons, and dxy + dx²−y² − (dxz + dyz)/2 − dz² is +0.03, with z along the axis of Vzz; Au2's d orbitals hold 9.64 electrons, and dxy + dx²−y² − (dxz + dyz)/2 − dz² is −0.01, with z along the axis of Vzz. These counts move charge from anions to cations, so they compare only between sites with like neighbours, and to about 0.03 electron. A positive imbalance makes Vzz more positive, but uneven p orbitals, which aren't counted, often outweigh it.", "The gradient at Au1 and Au2 is less sure than the known error says. Those of linear gold(I) were 11 to 38% too small, and those of square-planar gold(III) up to 1.9 mm/s off, most of all where the measured one is near zero.", "At Ti and Cu, a coarser mesh of k-points may change the gradient by up to a quarter, or by 0.04 × 10²¹ V/m² where it is small.", "The remaining notes are on the crystal's structure and ground state.", "The crystal's relaxation began in space group P4/mmm with 6 atoms in the primitive cell, and didn't keep that symmetry.", "The magnetic order is undecided, since the lowest states are too close to rank with confidence.", "Against the structure on which the magnetic orders were first compared, the lowest one's relaxation strains the crystal by up to 9.4%."]}, "run_times": {"this_property": ["r²SCAN single point with electric field gradients (24 atoms, 528 k-points, spin-polarised): 7.0 min on 16 vCPUs (Intel Xeon).", "r²SCAN single point with electric field gradients on a coarser k-mesh as a check (24 atoms, 240 k-points, spin-polarised): 4.2 min on 16 vCPUs (Intel Xeon).", "r²SCAN single point (24 atoms, 256 k-points, spin-polarised): 2.9 min on 16 vCPUs (Intel Xeon).", "Together these used 3.8 vCPU-hours."]}}